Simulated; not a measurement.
{"formula": "SrMgIn3", "space_group": "I-4m2", "property": "electric field gradients and quadrupole couplings", "method": {"name": "r²SCAN", "program": "dft", "known_error": "In our tests on 74 crystals, 83 quadrupole couplings of various elements lay typically 10% from the measured ones, and within 25% four times in five, though small ones can be far off."}, "notes": ["The gradients are for atoms at rest. Vzz is the tensor's principal value of largest size. A coupling is the size of eQVzz/h, for the isotope's tabulated quadrupole moment Q (Stone, IAEA, INDC(NDS)-0833, 2021). A site's number counts its element's sites in the structure's order.", "Spin–orbit coupling is left out, which can move the gradients at and beside In. In our tests it moved some heavy elements' by next to nothing, and Bi's in Bi₂Se₃ by over half."], "caution": "Some of these results are doubtful; see the notes after them.", "values": {"sites": {"Sr": {"Vzz_1e21_V_per_m2": 2.3, "asymmetry": 0.0, "isotope": "87Sr", "quadrupole_coupling_size_MHz": 17.0, "highest_NQR_line_MHz": 2.83}, "Mg": {"Vzz_1e21_V_per_m2": -1.12, "asymmetry": 0.0, "isotope": "25Mg", "quadrupole_coupling_size_MHz": 5.4, "highest_NQR_line_MHz": 1.62}, "In1": {"Vzz_1e21_V_per_m2": -3.24, "asymmetry": 0.0, "Vzz_axis": "along c", "isotope": "115In", "quadrupole_coupling_size_MHz": 60.5, "highest_NQR_line_MHz": 10.1}, "In2": {"Vzz_1e21_V_per_m2": 4.15, "asymmetry": 0.56, "Vzz_axis": "at right angles to c", "isotope": "115In", "quadrupole_coupling_size_MHz": 77.5, "highest_NQR_line_MHz": 12.6}}}, "structure": {"cell": {"a": 4.7, "c": 12.64}, "sites": [["Sr", "2a", 0, 0, 0], ["Mg", "2c", 0, 0.5, 0.25], ["In", "2d", 0, 0.5, 0.75], ["In", "4e", 0, 0, 0.389]], "relaxed_in": "r²SCAN", "starting_structure": "a calculated one from the Materials Project"}, "ground_state": {"method": "r²SCAN", "program": "dft", "energy_above_hull_meV_per_atom": 0, "magnetic_order": "none"}, "notes_on_the_results": {"notes": ["By Löwdin's projections, In1's p orbital along the axis of Vzz holds 0.78 electrons, and the two across it 0.79 each on average; In2's p orbital along the axis of Vzz holds 0.76 electrons, and the two across it 0.91 each on average. These counts move charge from anions to cations, so they compare only between sites with like neighbours, and to about 0.03 electron. So small an imbalance says little about the gradient.", "At Sr and Mg, a coarser mesh of k-points may change the gradient by up to a quarter, or by 0.04 × 10²¹ V/m² where it is small.", "The remaining notes are on the crystal's structure and ground state.", "Learned potentials relaxed some other structures of this formula and put them higher, and DFT didn't calculate them, so one may still be lower."]}, "run_times": {"this_property": ["r²SCAN single point with electric field gradients (5 atoms, 3,087 k-points): 16 s on 16 vCPUs (AMD EPYC).", "r²SCAN single point with electric field gradients (5 atoms, 1,600 k-points): 13 s on 4 vCPUs (AMD EPYC).", "r²SCAN single point (5 atoms, 800 k-points): 17 s on 4 vCPUs (Intel Xeon).", "Together these used 6.3 vCPU-minutes."]}}